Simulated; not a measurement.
{"formula": "Cd3(PO4)2", "space_group": "P2_1/c", "property": "electric field gradients and quadrupole couplings", "method": {"name": "r²SCAN", "program": "dft", "known_error": "In our tests on 74 crystals, 83 quadrupole couplings of various elements lay typically 10% from the measured ones, and within 25% four times in five, though small ones can be far off."}, "notes": ["The gradients are for atoms at rest. Vzz is the tensor's principal value of largest size. A coupling is the size of eQVzz/h, for the isotope's tabulated quadrupole moment Q (Stone, IAEA, INDC(NDS)-0833, 2021). A site's number counts its element's sites in the structure's order.", "The remaining notes are on the crystal's structure and ground state.", "The gap in r²SCAN is typically 20 to 30% too narrow, by our tests."], "caution": "Some of these results are doubtful; see the notes after them.", "structure": {"cell": {"a": 5.252, "b": 9.715, "c": 8.609, "beta": 127.88}, "sites": [["Cd", "2a", 0, 0, 0], ["Cd", "4e", 0.1611, 0.1341, 0.6731], ["P", "4e", 0.3248, 0.6855, 0.3233], ["O", "4e", 0.0719, 0.5925, 0.149], ["O", "4e", 0.2137, 0.6632, 0.7824], ["O", "4e", 0.3656, 0.6333, 0.5074], ["O", "4e", 0.3514, 0.173, 0.1436]], "relaxed_in": "r²SCAN", "starting_structure": "a guess, made by putting other elements into another crystal's structure, and relaxing or resizing it with learned potentials"}, "values": {"sites": {"Cd1": {"Vzz_1e21_V_per_m2": 14.7, "asymmetry": 0.33}, "Cd2": {"Vzz_1e21_V_per_m2": 8.75, "asymmetry": 0.8}, "P": {"Vzz_1e21_V_per_m2": -0.7, "asymmetry": 0.54}, "O1": {"Vzz_1e21_V_per_m2": 8.1, "asymmetry": 0.63, "Vzz_axis": "towards a neighbouring P", "isotope": "17O", "quadrupole_coupling_size_MHz": 5.01, "highest_NQR_line_MHz": 1.41}, "O2": {"Vzz_1e21_V_per_m2": 8.56, "asymmetry": 0.71, "Vzz_axis": "towards a neighbouring P", "isotope": "17O", "quadrupole_coupling_size_MHz": 5.3, "highest_NQR_line_MHz": 1.47}, "O3": {"Vzz_1e21_V_per_m2": 8.82, "asymmetry": 0.71, "Vzz_axis": "towards a neighbouring P", "isotope": "17O", "quadrupole_coupling_size_MHz": 5.46, "highest_NQR_line_MHz": 1.51}, "O4": {"Vzz_1e21_V_per_m2": 8.86, "asymmetry": 0.89, "Vzz_axis": "towards a neighbouring P", "isotope": "17O", "quadrupole_coupling_size_MHz": 5.48, "highest_NQR_line_MHz": 1.48}}}, "ground_state": {"method": "r²SCAN", "program": "dft", "energy_above_hull_meV_per_atom": 0, "magnetic_order": "none"}, "notes_on_the_results": {"notes": ["By Löwdin's projections, O2's p orbital along the axis of Vzz holds 1.59 electrons, and the two across it 1.80 each on average; O3's p orbital along the axis of Vzz holds 1.59 electrons, and the two across it 1.81 each on average; O4's p orbital along the axis of Vzz holds 1.59 electrons, and the two across it 1.81 each on average. These counts move charge from anions to cations, so they compare only between sites with like neighbours, and to about 0.03 electron. In our tests such counts followed large changes of a gradient, but not always those of about 10%.", "Where the asymmetry is near 1, Vzz's sign and axis say little.", "The remaining notes are on the crystal's structure and ground state.", "The crystal's relaxation moved far from the starting structure."]}, "run_times": {"this_property": ["r²SCAN single point with electric field gradients (26 atoms, 120 k-points): 15 s on 16 vCPUs (Intel Xeon).", "r²SCAN single point (26 atoms, 120 k-points): 26 s on 16 vCPUs (Intel Xeon).", "Together these used 11 vCPU-minutes."]}}